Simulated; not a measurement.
{"formula": "K2Li2NpO4", "space_group": "C2/m", "property": "magnetic ground state among collinear orders", "method": {"name": "r²SCAN", "program": "dft", "known_error": "On compounds of Ce, Yb and the actinides in our tests, it told rightly whether a magnet has a net moment or is an antiferromagnet in 29 of 41, and gave moments to 30 of 43 that have no magnetic order."}, "notes": ["The moments are spins alone, and a site's is that within a sphere whose radius is about 0.4 of its atom's shortest bond.", "The values with spin–orbit coupling rest on a further run, with no atom moved and the spins started along c. All the others leave it out. A small change in an actinide's spin doesn't show that the coupling matters little.", "A partly filled 5f shell has several states in r²SCAN, and a calculation can end in one that is up to 0.1 eV per atom above the lowest, with another gap and another ranking of the magnetic orders.", "The moments on neptunium are the spins alone, without the orbital moment, which opposes the spin and is usually as large or larger. The real moments on neptunium, and their order, may be quite different, or they may vanish.", "The fillings of the 5f orbitals in these states weren't compared, so some of the difference between them may not be a coupling of the spins.", "r²SCAN puts the filled 5f levels of neptunium too high and the empty ones too low, so the real gap may be much wider than r²SCAN's, as it was by 1.5 to 2 eV in our tests of three dioxides.", "With spin–orbit coupling a gap in r²SCAN is usually too narrow, so it needn't be nearer the real one than the gap without."], "caution": "Some of these results are doubtful; see the notes after them.", "structure": {"cell": {"a": 12.398, "b": 3.485, "c": 6.447, "beta": 112.24}, "sites": [["K", "4i", 0.1397, 0, 0.5683], ["Li", "4i", 0.3165, 0, 0.0202], ["Np", "2a", 0, 0, 0], ["O", "4i", 0.1938, 0, 0.1362], ["O", "4i", 0.4824, 0, 0.2153]], "relaxed_in": "r²SCAN", "starting_structure": "a calculated one from the Alexandria database"}, "values": {"magnetic_order": "antiferromagnetic", "kind_of_order_is_decided_in_this_method": true, "net_moment_μB_per_formula_unit": 0.0, "site_moments_μB": {"Np": [2.57, -2.57]}, "with_spin_orbit": {"sizes_of_spin_moments_μB": {"Np": 2.42}}, "without_it_on_the_same_k_points": {"sizes_of_spin_moments_μB": {"Np": 2.57}}, "list_of_orders": [{"order": "the ground state's order (spins opposed in all of the Np–Np pairs at 3.49 Å, all at 6.41 Å and half at 6.45 Å)", "energy_meV_per_magnetic_atom": -81}, {"order": "spins opposed in all of the Np–Np pairs at 3.49 Å, none at 6.41 Å and half at 6.45 Å", "energy_meV_per_magnetic_atom": -81}, {"order": "spins opposed in none of the Np–Np pairs at 3.49 Å, all at 6.41 Å and none at 6.45 Å", "energy_meV_per_magnetic_atom": -0.2}, {"order": "parallel spins", "energy_meV_per_magnetic_atom": 0}]}, "ground_state": {"method": "r²SCAN", "program": "dft", "energy_above_hull_meV_per_atom": 26}, "notes_on_the_results": {"notes": ["By their coarse meshes of k-points, the list's energies can be several meV off.", "Spins are opposed in all of the Np–Np pairs at 3.49 Å. The spins form alternating (1 1 −1) layers, 3.1 Å apart.", "This is the lowest state found from eight collinear starts. The list's distances and energies, per Np, are from rougher runs with fewer k-points, on the structure relaxed from parallel spins. With the two compared states relaxed and with the full k-points, this state lies 83 meV per Np below parallel spins. The list leaves out further states, from +0.2 up."]}}